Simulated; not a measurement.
{"formula": "Ca2IrO4", "space_group": "Cmmm", "property": "surface energy and work function", "of": {"face": "(2 0 1)", "termination": "O, with Ca2IrO2 at 0.31 Å beneath it as cut"}, "method": {"name": "r²SCAN on a slab", "program": "dft", "known_error": "In our r²SCAN tests on four faces of Fe and Ni, work functions were 0.25 to 1.0 eV too low, and Fe's mean surface energy matched measurement; other magnets' are untested."}, "notes": ["The slab was started in the crystal's magnetic order, and no other was tried at the face.", "The surface stress is rough: in our test on one face of a metal, it went from 0.8 to 1.9 N/m with the mesh and the thickness.", "The moments are sizes, for each element's outermost atoms, however deep those lie. Each is within a sphere whose radius is about 0.4 of its atom's shortest bond, so a change in that bond at the face changes the value by that alone.", "The cut breaks 9.4 Ca–O (2.36 Å) and 4.7 Ir–O (2.04 Å) bonds per nm², for the two new faces together.", "The slab is bare and stoichiometric. A learned potential (PET-OMat) chose its cut and starting positions, from which r²SCAN relaxed it. A reconstruction may have been missed, and no other thickness was tried.", "The values leave out spin–orbit coupling.", "The remaining notes are on the crystal's structure and ground state.", "Without a U, r²SCAN can turn an insulating oxide or halide with moments into a metal.", "The magnetic orders were compared without spin–orbit coupling, which is strong on Ir, and can change which is lowest.", "r²SCAN can give a metal moments that are too large, or that the real one lacks, and can choose the wrong order."], "caution": "Some of these results are doubtful; see the notes after them.", "structure": {"cell": {"a": 6.773, "b": 9.112, "c": 3.244}, "sites": [["Ca", "4e", 0.25, 0.25, 0], ["Ir", "2c", 0.5, 0, 0.5], ["O", "4g", 0.3169, 0, 0], ["O", "4j", 0, 0.2758, 0.5]], "relaxed_in": "r²SCAN", "starting_structure": "a calculated one from the Open Quantum Materials Database", "slab": {"atoms": 70, "thickness_A": 11.7, "surface_cell": {"a": 6.54, "b": 13.08, "gamma": 88.3}}}, "values": {"surface_energy_J_per_m2": 0.82, "work_function_eV": null, "tensile_surface_stress_averaged_over_directions_N_per_m": 1.0, "outer_atoms_move_out_from_slab_middle_A": {"O": 0.15}, "moment_within_spheres_of_topmost_atoms_μB": {"Ir": 0.5}, "their_moment_within_spheres_in_the_crystal_μB": {"Ir": 0.47}}, "ground_state": {"method": "r²SCAN", "program": "dft", "energy_above_hull_meV_per_atom": 37, "magnetic_order": "antiferromagnetic", "kind_of_order_is_decided_in_this_method": false}, "notes_on_the_results": {"notes": ["The crystal has next to no gap, but the slab has one of 0.31 eV, and its Fermi level is taken at the middle of that. So its levels are unreliable, and aren't given as values.", "The remaining notes are on the crystal's structure and ground state.", "The magnetic order is undecided, since the lowest states are too close to rank with confidence.", "Spin–orbit coupling takes the ground state's density of states at the Fermi level from 0.12 to 0.22 per eV per atom."]}, "run_times": {"this_property": ["The learned potential PET-OMat, first guess at the structure, which DFT may not use (14 atoms): 12 s on 4 vCPUs (AMD EPYC).", "The learned potential PET-OMat, screening and relaxations of candidate slabs, 4 runs: from 40 s (at most 96 atoms, 1 face) to 4.7 min (at most 96 atoms, 12 faces) on 16 vCPUs, summing to 8.0 min.", "r²SCAN relaxation in a fixed cell, 4 runs (spin-polarised, cell with vacuum): from 66 s (28 atoms, 42 k-points, 4 steps) to 3.7 min (70 atoms, 18 k-points, 6 steps) on 16 vCPUs (AMD EPYC), summing to 9.1 min.", "r²SCAN single point, 7 runs (spin-polarised): from 42 s (14 atoms, 1,020 k-points) to 4.2 min (70 atoms, 45 k-points, cell with vacuum) on 16 vCPUs (AMD EPYC), summing to 17 min.", "r²SCAN single point with band energies (70 atoms, 45 k-points, bands at 17 k-points, spin-polarised, cell with vacuum): 6.0 min on 16 vCPUs (AMD EPYC).", "Together these used 11 vCPU-hours.", "These runs were for 4 cuts of its faces together."]}}